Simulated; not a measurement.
{"formula": "Ho5Tl3", "space_group": "I4/mcm", "property": "electric field gradients and quadrupole couplings", "method": {"name": "r²SCAN", "program": "our DFT code", "known_error": "In our tests on 74 crystals, 83 quadrupole couplings of various elements lay typically 10% from the measured ones, and within 25% four times in five, though small ones can be far off."}, "notes": ["The gradients are for atoms at rest. Vzz is the tensor's principal value of largest size. A site's number counts its element's sites in the structure's order.", "Spin–orbit coupling is left out, which can move the gradients at and beside Tl. In our tests it moved some heavy elements' by next to nothing, and Bi's in Bi₂Se₃ by over half.", "We haven't compared a gradient at Tl1 and Tl2 with measurement, so the known error doesn't cover it.", "In our tests on five metals of lanthanides with 4f in the core, each relaxed in both codes, our DFT code's and VASP's gradients at atoms other than the lanthanide and Pt differed by up to a quarter, and small ones and their asymmetries by more.", "The remaining notes are on the crystal's structure and ground state.", "Ho is calculated as trivalent, with its 4f electrons held in the core, so their moment and levels are left out. Its PAW file is pslibrary's, regenerated with an added f projector that was set by agreement with VASP.", "The ground state's values with spin–orbit coupling are our DFT code's without it, plus the changes that VASP finds in r²SCAN, since our DFT code can't add it with our PAW files that hold 4f electrons in the core."], "values": {"sites": {"Ho1": {"Vzz_1e21_V_per_m2": null}, "Ho2": {"Vzz_1e21_V_per_m2": null}, "Tl1": {"Vzz_1e21_V_per_m2": 4.78, "asymmetry": 0.0, "Vzz_axis": "along c (towards a neighbouring Ho)"}, "Tl2": {"Vzz_1e21_V_per_m2": 27.8, "asymmetry": 0.66, "Vzz_axis": "at right angles to c (towards a neighbouring Tl)"}}}, "structure": {"cell": {"a": 7.97, "c": 14.207}, "sites": [["Ho", "4c", 0, 0, 0], ["Ho", "16l", 0.1609, 0.6609, 0.1509], ["Tl", "4a", 0, 0, 0.25], ["Tl", "8h", 0.3651, 0.8651, 0]], "relaxed_in": "r²SCAN", "starting_structure": "a calculated one from the Materials Project"}, "ground_state": {"method": "r²SCAN", "program": "our DFT code", "energy_above_hull_meV_per_atom": 29, "magnetic_order_without_4f_moments": "none"}, "notes_on_the_results": {"notes": ["In 10²¹ V/m², Vzz comes out as +17.9 (asymmetry 0.00) at Ho1 and +2.81 (asymmetry 0.03) at Ho2. That isn't given as a value, since the 4f electrons are frozen as a round shell, which leaves out their own gradient.", "By Löwdin's projections, Tl1's p orbital along the axis of Vzz holds 0.96 electrons, and the two across it 0.97 each on average; Tl2's p orbital along the axis of Vzz holds 0.74 electrons, and the two across it 0.97 each on average. These counts move charge from anions to cations, so they compare only between sites with like neighbours, and to about 0.03 electron. In our tests such counts followed large changes of a gradient, but not always those of about 10%.", "The remaining notes are on the crystal's structure and ground state.", "Another structure of this formula, one from the Materials Project in space group P6_3/mcm, lies 18 meV per atom below the crystal."]}, "run_times": {"this_property": ["Our DFT code, r²SCAN single point with electric field gradients (16 atoms, 432 k-points): 16 s on 16 vCPUs (AMD EPYC).", "Our DFT code, r²SCAN single point with electric field gradients (16 atoms, 200 k-points): 25 s on 4 vCPUs (AMD EPYC).", "Our DFT code, r²SCAN single point (16 atoms, 200 k-points): 40 s on 4 vCPUs (AMD EPYC).", "Together these used 8.6 vCPU-minutes."]}}